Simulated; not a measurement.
{"formula": "C15H12Cl2N2O3", "space_group": "Cc", "property": "orbital make-up of the electronic states", "method": {"name": "r²SCAN+rVV10, with Löwdin's projections of the states", "program": "our DFT code", "known_error": "In our tests on 61 crystals, our DFT code and VASP agreed within 0.05 eV on a centre and 1 point on a share nine times in ten, but another choice of orbitals often changes a share by 10 to 60% of itself, and typically moves a centre by 0.1 eV, or by 0.3 for an early metal's d and 0.7 for a metal's p."}, "notes": ["Our DFT code projects the states on free atoms' orbitals, made orthogonal by Löwdin's method, and our own script averages over energy, so counts and shares are approximate.", "A shell's centre is the mean energy of the middle 80% of its filled states, over all its element's atoms, and its marks are the means around their 10% and 90% points. Its count includes its share of the bonds, so a formally empty shell has one too.", "Energies are from the valence-band top, and states are counted down to −12 eV. A shell may have gaps between its marks, so its centre is a mean and needn't be a level. Weight in a distant band can pull a mark far out, and the centre too.", "The shares of the highest filled and the lowest empty state are means over any states that are degenerate with them. Those within 0.3 eV can differ, since a flatter band nearby can outweigh that state.", "The rest of the states lies in shells that aren't named, such as most elements' outer s, or in no orbital, as between the atoms.", "The remaining notes are on the crystal's structure and ground state.", "In a crystal of molecules, the gap in r²SCAN+rVV10 was typically 35 to 45% narrower than by G₀W₀ in our tests."], "caution": "Some of these results are doubtful; see the notes after them.", "values": {"filled_shells": {"C 2p": {"electrons_per_atom": 2.6, "centre_eV": -5.12, "lower_mark_eV": -9.4, "upper_mark_eV": -1.0}, "H 1s": {"electrons_per_atom": 0.6, "centre_eV": -6.07, "lower_mark_eV": -10.0, "upper_mark_eV": -3.0}, "O 2p": {"electrons_per_atom": 4.5, "centre_eV": -4.27, "lower_mark_eV": -8.3, "upper_mark_eV": -0.9}, "N 2p": {"electrons_per_atom": 3.3, "centre_eV": -5.49, "lower_mark_eV": -10.4, "upper_mark_eV": -0.9}, "Cl 3p": {"electrons_per_atom": 5.1, "centre_eV": -3.36, "lower_mark_eV": -6.6, "upper_mark_eV": -1.6}}, "shares_within_0.3_eV_of_the_valence_band_top_percent": {"C 2p": 60, "O 2p": 16, "N 2p": 11, "Cl 3p": 10, "H 1s": 1, "the rest": 1}, "shares_within_0.3_eV_of_the_conduction_band_bottom_percent": {"C 2p": 72, "N 2p": 14, "O 2p": 10, "Cl 3p": 1, "the rest": 4}, "shares_of_the_highest_filled_state_percent": {"C 2p": 53, "N 2p": 19, "O 2p": 18, "Cl 3p": 8, "the rest": 1}, "shares_of_the_lowest_empty_state_percent": {"C 2p": 71, "N 2p": 13, "O 2p": 11, "Cl 3p": 1, "the rest": 4}}, "structure": {"cell": {"a": 10.325, "b": 12.654, "c": 10.682, "beta": 95.04}, "sites": [["C", "4a", 0, 0.0188, 0], ["C", "4a", 0.0087, 0.1034, 0.0829], ["C", "4a", 0.0272, 0.276, 0.2469], ["C", "4a", 0.1482, 0.3612, 0.7936], ["C", "4a", 0.1585, 0.2713, 0.7212], ["C", "4a", 0.1912, 0.3575, 0.9208], ["C", "4a", 0.2117, 0.1773, 0.7721], ["C", "4a", 0.2451, 0.2667, 0.9749], ["C", "4a", 0.2553, 0.1758, 0.9016], ["C", "4a", 0.3049, 0.0795, 0.9609], ["C", "4a", 0.3581, 0.1812, 0.3642], ["C", "4a", 0.3989, 0.3697, 0.339], ["C", "4a", 0.4047, 0.2828, 0.4203], ["C", "4a", 0.444, 0.4682, 0.3779], ["C", "4a", 0.4593, 0.298, 0.545], ["H", "4a", 0.0217, 0.3538, 0.2897], ["H", "4a", 0.0388, 0.057, 0.5321], ["H", "4a", 0.0573, 0.0929, 0.1758], ["H", "4a", 0.1285, 0.2527, 0.2431], ["H", "4a", 0.1044, 0.4321, 0.7521], ["H", "4a", 0.2552, 0.0333, 0.7557], ["H", "4a", 0.2773, 0.2629, 0.074], ["H", "4a", 0.3322, 0.0799, 0.062], ["H", "4a", 0.3579, 0.3574, 0.2433], ["H", "4a", 0.3734, 0.104, 0.5369], ["H", "4a", 0.4347, 0.4659, 0.8133], ["H", "4a", 0.4763, 0.2814, 0.8014], ["O", "4a", 0.2189, 0.0925, 0.6986], ["O", "4a", 0.3262, 0.1719, 0.2507], ["O", "4a", 0.4637, 0.2135, 0.6232], ["N", "4a", 0.3111, 0.0037, 0.3917], ["N", "4a", 0.3514, 0.0961, 0.4426], ["Cl", "4a", 0.0985, 0.2722, 0.5649], ["Cl", "4a", 0.1703, 0.4686, 0.0124]], "relaxed_in": "r²SCAN+rVV10", "starting_structure": "a measured one from the Crystallography Open Database"}, "ground_state": {"method": "r²SCAN+rVV10", "program": "our DFT code", "energy_above_hull_meV_per_atom": 321, "magnetic_order": "none"}, "notes_on_the_results": {"notes": ["What a shell has below the lowest energy that is counted, as in the 2s bands of N, O and F, is left out, so its count can be short. That limit may run through a band here, so the marks and centres of N 2p may depend on it.", "The remaining notes are on the crystal's structure and ground state.", "Its volume ends 7% smaller than in the measured structure from which it began. The calculation leaves out thermal and zero-point expansion."]}, "run_times": {"this_property": ["Our DFT code, r²SCAN+rVV10 single point with density of states (68 atoms, 48 k-points, 294-point k-mesh for the density of states): 7.4 min on 16 vCPUs (Intel Xeon)."]}}